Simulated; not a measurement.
{"formula": "Os", "space_group": "P6_3/mmc", "property": "relaxed structure and ground state", "method": {"name": "r²SCAN", "program": "VASP 6.6.1", "in_general": "The crystal is relaxed with density functional theory in VASP, a plane-wave PAW code, using r²SCAN, a meta-GGA functional, with spin. DFT starts from a learned potential's guess (PET-MAD or PET-OMat) where that lies near the starting structure, and from the starting structure too where the guess goes far. A few collinear magnetic orders are tried wherever a moment survives, and the relaxation keeps the starting symmetry unless such an order lowers it. All this is at 0 K, for perfectly ordered crystals, without zero-point energy, spin–orbit coupling, a Hubbard U or long-range dispersion forces. VASP gives the energies, forces and stresses, and our own optimiser moves the atoms and the cell, with the stress corrected for the finite cutoff."}, "structure": {"cell": {"a": 2.738, "c": 4.317}, "sites": [["Os", "2c", "1/3", "2/3", 0.25]], "relaxed_in": "r²SCAN", "starting_structure": "a measured one from the Crystallography Open Database", "before_relaxation": {"space_group": "P6_3/mmc", "cell": {"a": 2.734, "c": 4.32}, "sites": [["Os", "2c", "1/3", "2/3", 0.25]]}}, "values": {"volume_Å3_per_atom": 14.01, "density_g_per_cm3": 22.54, "formation_energy_eV_per_atom": -0.003, "cohesive_energy_eV_per_atom": 8.04, "band_gap_eV": 0.0, "magnetic_order": "none"}, "measured": ["Measured at an unlisted temperature: a = 2.734 Å and c = 4.320 Å (Zapiski Vserossijskogo Mineralogicheskogo Obshchestva 127, 41, 1998; COD 9017843). The relaxed volume is 0.2% larger."], "notes_on_the_results": {"notes": ["Relaxed Os: space group P6_3/mmc, 2 atoms in the primitive cell, 14.01 Å³ per atom, 22.54 g/cm³", "Neighbours: Os has 12 Os (6 at 2.68 and 6 at 2.74 Å) [anticuboctahedron].", "Formation energy: −0.003 eV per atom, from hcp Os (space group P6_3/mmc).", "Magnetism: no moments. No lower state came from starting with parallel spins.", "Band gap (r²SCAN): none, so it is a metal. The density of states at the Fermi level, averaged over about 0.1 eV, is 0.56 per eV per atom."]}, "run_times": {"this_calculation": ["VASP, r²SCAN single point, 3 runs (2 atoms, light settings): from 15 s (1,764 k-points) to 45 s (1,764 k-points, spin-polarised) on 4 vCPUs (AMD EPYC), summing to 85 s.", "The learned potential PET-OMat, finite-difference Hessian to precondition DFT's relaxation, 2 runs (2 atoms): 8 to 9 s each on 4 vCPUs (AMD EPYC).", "VASP, r²SCAN relaxation (2 atoms, 2,025 k-points, 2 steps): 37 s on 4 vCPUs (AMD EPYC).", "VASP, r²SCAN relaxation (2 atoms, 4,332 k-points, 2 steps): 36 s on 16 vCPUs (AMD EPYC).", "VASP, r²SCAN single point with band energies (2 atoms, 1,764 k-points, bands at 300 k-points): 43 s on 4 vCPUs (AMD EPYC).", "Together these used 22 vCPU-minutes."]}}